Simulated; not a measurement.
{"formula": "Sr3Te2Se", "space_group": "P-3m1", "property": "infrared spectrum", "method": {"name": "r²SCAN+rVV10, from the harmonic vibrations at Γ and the Born charges, with the response to a field in r²SCAN", "program": "dft", "known_error": "In our tests of r²SCAN on 200 measured infrared and Raman lines of 41 crystals, half of the frequencies were within 1.6% and nine in ten within 7%, soft ones worst, but no intensity was compared with a measurement."}, "notes": ["By symmetry, the optical modes are 2A1g + 2Eg, seen in Raman spectra alone; and 3A2u + 3Eu, seen in infrared spectra alone.", "Only a few kinds of bond are examined in naming a mode's motion, so it may also stretch others.", "The lines are at their harmonic, transverse frequencies. Stability away from Γ wasn't calculated. Intensities are areas, averaged over directions and for a mole of the formula as it's written. A relative one has the largest as 100, and is null where symmetry forbids the line. Brackets give the direction of the field that is absorbed. Only the main shares of the kinetic energy are given.", "The values leave out spin–orbit coupling.", "The remaining notes are on the crystal's structure and ground state.", "The gap in r²SCAN+rVV10 is typically 20 to 30% too narrow, by our tests.", "With spin–orbit coupling a gap in r²SCAN+rVV10 is usually too narrow, so it needn't be nearer the real one than the gap without."], "values": {"infrared_active_lines": 6, "strongest_line_cm-1": 127, "its_intensity_km_per_mol": 662, "total_intensity_km_per_mol": 1027, "highest_polar_longitudinal_frequency_cm-1": 181, "lines": [{"frequency_cm-1": 68, "symmetry": "Eg", "relative_intensity": null, "raman_active": true, "kinetic_energy": "Te 61%, Sr 39%"}, {"frequency_cm-1": 75, "symmetry": "Eu (⊥ c)", "relative_intensity": 0, "raman_active": false, "kinetic_energy": "Sr 54%, Se 29%, Te 17%"}, {"frequency_cm-1": 93, "symmetry": "A1g", "relative_intensity": null, "raman_active": true, "kinetic_energy": "Te 77%, Sr 23%"}, {"frequency_cm-1": 103, "symmetry": "A2u (∥ c)", "relative_intensity": 0, "raman_active": false, "kinetic_energy": "Se 40%, Sr 35%, Te 25%"}, {"frequency_cm-1": 112, "symmetry": "Eg", "relative_intensity": null, "raman_active": true, "kinetic_energy": "Sr 61%, Te 39%", "motion": "stretches Sr–Te"}, {"frequency_cm-1": 118, "symmetry": "Eu (⊥ c)", "relative_intensity": 3, "raman_active": false, "kinetic_energy": "Sr 51%, Te 25%, Se 24%", "motion": "stretches Sr–Te"}, {"frequency_cm-1": 127, "symmetry": "Eu (⊥ c)", "relative_intensity": 100, "raman_active": false, "kinetic_energy": "Sr 51%, Se 33%, Te 16%", "motion": "stretches Sr–Se and Sr–Te"}, {"frequency_cm-1": 128, "symmetry": "A2u (∥ c)", "relative_intensity": 52, "raman_active": false, "kinetic_energy": "Sr 55%, Te 23%, Se 22%", "motion": "stretches Sr–Te"}, {"frequency_cm-1": 165, "symmetry": "A1g", "relative_intensity": null, "raman_active": true, "kinetic_energy": "Sr 77%, Te 23%", "motion": "stretches Sr–Te"}, {"frequency_cm-1": 169, "symmetry": "A2u (∥ c)", "relative_intensity": 0, "raman_active": false, "kinetic_energy": "Sr 66%, Se 25%"}]}, "structure": {"cell": {"a": 4.61, "c": 11.32}, "sites": [["Sr", "1a", 0, 0, 0], ["Sr", "2d", "1/3", "2/3", 0.3467], ["Te", "2d", "1/3", "2/3", 0.8268], ["Se", "1b", 0, 0, 0.5]], "relaxed_in": "r²SCAN+rVV10", "starting_structure": "a calculated one from the Open Quantum Materials Database"}, "ground_state": {"method": "r²SCAN+rVV10", "program": "dft", "energy_above_hull_meV_per_atom": 15, "magnetic_order": "none"}, "notes_on_the_results": {"notes": ["The Born charges, as means over directions and each element's atoms, are 2.36 for Sr, −2.30 for Te and −2.48 for Se."]}, "run_times": {"this_property": ["r²SCAN+rVV10 finite-difference Γ-point phonons with their ground state (6 atoms, 72 k-points): 15 s on 16 vCPUs (AMD EPYC).", "r²SCAN DFPT permittivity and Born charges with their ground state (6 atoms, 72 k-points, further k-points of its own for the field's response): 65 s on 4 vCPUs (AMD EPYC).", "Together these used 8.3 vCPU-minutes."]}}